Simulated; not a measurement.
{"formula": "Rb3LiCo2Br8", "space_group": "P-3m1", "property": "magnetic ground state among collinear orders", "method": {"name": "r²SCAN+U+rVV10 (U = 2.3 eV on Co)", "program": "dft", "known_error": "On oxides and halides with a U in our tests, it told rightly whether a magnet has a net moment or is an antiferromagnet in 158 of 184, missed measured ordered moments by 0.3 μB on average, and gave an order to 10 of 11 that really have none. Its competing phases and elements may have used any of our builds. Put on one zero, their energies agreed within 0.13 meV per atom in nine of ten, but about one magnetic run in fifty ended in another state."}, "notes": ["The moments are spins alone, and a site's is that within a sphere whose radius is about 0.4 of its atom's shortest bond.", "A label such as Br1 counts that element's sites, in the structure's order.", "In our tests on five chlorides and bromides, the gap in r²SCAN with a U was up to 1.5 eV too narrow."], "caution": "Some of these results are doubtful; see the notes after them.", "values": {"magnetic_order": "antiferromagnetic", "kind_of_order_is_decided_in_this_method": true, "net_moment_μB_per_formula_unit": 0.0, "site_moments_μB": {"Co": [2.58, -2.58], "Br1": [0.04, -0.04], "Br2": [0.04, -0.04]}, "list_of_orders": [{"order": "the ground state's order (spins opposed in 2/3 of the Co–Co pairs at 5.89 Å and 2/3 at 6.90 Å)", "energy_meV_per_magnetic_atom": -3.0}, {"order": "spins opposed in 1/3 of the Co–Co pairs at 5.89 Å and 2/3 at 6.90 Å", "energy_meV_per_magnetic_atom": -3.0}, {"order": "spins opposed in 2/3 of the Co–Co pairs at 5.89 Å and 1/3 at 6.90 Å", "energy_meV_per_magnetic_atom": -2.6}, {"order": "spins opposed in 1/3 of the Co–Co pairs at 5.89 Å and 1/3 at 6.90 Å", "energy_meV_per_magnetic_atom": -2.6}, {"order": "spins opposed in all of the Co–Co pairs at 5.89 Å and all at 6.90 Å", "energy_meV_per_magnetic_atom": -1.4}, {"order": "parallel spins", "energy_meV_per_magnetic_atom": 0}]}, "structure": {"cell": {"a": 7.431, "c": 9.44}, "sites": [["Rb", "1a", 0, 0, 0], ["Rb", "2d", "1/3", "2/3", 0.3806], ["Li", "1b", 0, 0, 0.5], ["Co", "2d", "1/3", "2/3", 0.7865], ["Br", "2d", "1/3", "2/3", 0.0362], ["Br", "6i", 0.1622, 0.8378, 0.682]], "relaxed_in": "r²SCAN+U+rVV10 (U = 2.3 eV on Co)", "starting_structure": "a calculated one from the Alexandria database"}, "ground_state": {"method": "r²SCAN+U+rVV10", "program": "dft", "energy_above_hull_meV_per_atom": 34}, "notes_on_the_results": {"notes": ["By their coarse meshes of k-points, the list's energies can be several meV off.", "Spins are opposed in 2/3 of the Co–Co pairs at 5.89 Å and in 2/3 at 6.90 Å. The spins form alternating (110) layers, 3.7 Å apart.", "This is the lowest state found from nine collinear starts. The list's distances and energies, per Co, are from rougher runs with fewer k-points, on the structure relaxed from parallel spins. With the full k-points, and relaxed only where that promised a gain, this state lies 3.0 meV per Co below parallel spins. Relaxing this order promised next to no gain, so its structure is the one to which the parallel start relaxed. The list leaves out further states, from −1.3 up.", "The electrons with a U may settle in several states, and this is the lowest that a search found in this cell."]}}